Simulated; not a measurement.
{"property": "hyperfine couplings of a paramagnetic defect, as ESR and ENDOR would see them", "host": "silicon", "formula": "Si", "defect": "Al on a site of Si next to an interstitial Fe", "symbol": "Al_Si–Fe_i", "charge": 0, "spin_S": "3/2", "method": "Every coupling is calculated by DFT, and not measured, in the plane-wave PAW program VASP 6.6.1 (a patched build), with the tensors as in Szász, Hornos, Marsman and Gali (Phys. Rev. B 88, 075202). Each is under its method's name: the screened hybrid HSE06; DD-PBE0, an unscreened hybrid with a share of 1/ε∞ = 0.089 of exact exchange (with ε∞ from HSE06 in our DFT code); the meta-GGA r²SCAN; or the GGA PBEsol. With less exact exchange a trapped carrier tends to spread further. The cell has 216 sites, on r²SCAN's lattice from our DFT code, with the Γ point alone, a cutoff of 400 eV and the PAW files Al_GW, Fe_pv and Si_GW. The starting structure and the spin came from an earlier search over sites, shapes and spins, in r²SCAN and HSE06 in our DFT code. HSE06 relaxed it at that spin, aiming at forces under 0.05 eV/Å. Each method was then made self-consistent at that one structure and spin, from HSE06's orbitals. To show the one k-point's error, which is probably smaller in the hybrids, PBEsol was also run on a 2×2×2 Monkhorst–Pack mesh. The contact term includes VASP's perturbative term for the core's polarisation at Fe, which VASP finds with a GGA's potential in every method. It leaves out the frozen core's polarisation at Al and Si. No zero-field splitting is given, since this method can't give one for spins on heavier atoms or on separate anions. The calculation is scalar-relativistic, with no spin–orbit coupling, and so has no g shift and no orbital term. It has no vibrations either. Nuclear spins, moments and abundances are from EasySpin's table, after Stone (IAEA INDC(NDS)-0658 and 0650).", "lab_check": "For transition-metal guests' own nuclei, the method missed its check against 28 measured couplings: HSE06's median error in a coupling's size was 39%, with 8 within 30%. DD-PBE0's was 39%, r²SCAN's 51% and PBEsol's 48%. Even the 16 d³ and d⁵ ions of V to Fe, which have little orbital moment, were all too small in size in HSE06, by 30 to 57%. The 5 d⁷ and d⁸ ions of Co, Ni and Cu, whose orbital term is left out, were all too large, by 15 to 216%. For nuclei other than transition-metal guests' own, the method passed its check against 73 measured couplings of 45 centres: HSE06's median error in a coupling's size was 7%, with 65 within 30%. DD-PBE0's was 7%, r²SCAN's 10% and PBEsol's 19%. HSE06's median error in 16 measured quadrupole couplings' sizes was 8%, and 58 of 71 centres had the point group of their source's model. Signs weren't checked, and many of the measured values were read from abstracts or from others' tables. Another 8 measured centres have no finished calculation.", "known_error": "In tests in HSE06 on a few centres, the largest coupling of the atom with the most spin changed by up to 7% in a cell twice as large (5 centres, in SiC, AlN, Si₃N₄ and HfO₂), by up to 3% with a higher cutoff and finer grids (9 centres), and by under 1% when relaxed further (10). In the first two of those tests, weaker couplings changed by up to 11% and 6%. All of those were at the Γ point. For five more centres in smaller cells of InGaZnO₄, In₂O₃ and ZnO, three of them at a mean-value point, the higher cutoff and finer grids changed none by over 4%. In narrower gaps the spin reaches further, and the errors are larger: for Se⁺ in Si, in PBEsol, 512 sites on a mesh changed the nearest Si's coupling by about 20%, and a weaker one by over a factor of two. Each PAW file was tested on a few small radicals or free ions, against all-electron X2C in PySCF in the same functional, with the coupling's operator by our own code. Each isotope below has VASP's error in a for the worst test with s-like spin, and for the worst with pure p or d spin, whose a comes from polarisation alone, where there was such a test. Those errors are percentages of the all-electron HSE06 value, and a positive one lies on the side away from zero. With p or d spin, much of r²SCAN's and PBEsol's difference from HSE06 in a is this error in the core's treatment, so b and the atoms' spins compare the functionals more fairly. The field gradients weren't tested in that way. Quadrupole couplings of B, Zn, Ga, Ge and In may be somewhat off. Searching 61 defects again, with three times the random moves, found a lower state at 7 of their 183 stable charges (4%).", "definitions": "Couplings are for H = S·A·I, with the state's whole spin S, and include the sign of the isotope's magnetic moment. The isotropic part a is the contact term. The axial part b is half of the dipolar principal value of largest size, so an axial tensor has a + 2b along its axis and a − b across it. At g = 2, 28.0 MHz splits a line by 1 mT. Vzz is the electric field gradient's principal value of largest size, and η is |Vxx − Vyy|/|Vzz|. In the methods other than HSE06, b and Vzz are from the principal values whose axes lie nearest to HSE06's. An atom's spin is the net spin, in electrons, of all the space that is nearer to it than to any other atom, so a vacancy's is shared among its neighbours. The parts by angular momentum are those within its PAW sphere, which misses much of a diffuse orbital and can take in some of a neighbour's. Places are in Å from the defect's middle. They and the axes are in the Cartesian frame of the primitive cell below. A small v is a vacancy.", "notes": ["Spin lies in the d shell of Fe. Except in high-spin d⁵ and octahedral d³, the missing orbital term can change its couplings by up to a factor of three, or even their sign.", "The quadrupole coupling of Al may be somewhat too small, through its PAW file."], "structure_in_HSE06": {"in_words": "One Al lies on a 4-fold site of Si, with 4 Si at 2.38 to 2.49 Å and 1 Fe at 2.46 Å. One Fe lies between the sites, with 9 Si at 2.45 to 2.80 Å and 1 Al at 2.46 Å. Those two atoms are 2.46 Å apart.", "atoms_as_element_x_y_z_spin": ["Al -0.72 0.72 -0.69 0.04", "Fe 0.72 -0.72 0.69 2.77", "Si -2.08 2.08 -2.09 0.00", "Si -0.68 -2.11 2.14 0.02", "Si 2.11 0.69 2.15 0.02", "Si 0.76 2.04 0.77 -0.01", "Si -2.04 -0.76 0.77 -0.01", "Si 0.78 -0.78 -1.99 0.02", "Si 2.18 -2.18 -0.71 0.00", "Si 0.74 -3.44 0.71 0.01", "Si 3.44 -0.74 0.72 0.01", "Si 0.72 -0.72 3.49 -0.02"]}, "spin_on_all_atoms_by_element": {"HSE06": {"Al": 0.04, "Fe": 2.77, "Si": 0.19}, "DD-PBE0": {"Al": 0.06, "Fe": 2.54, "Si": 0.39}, "r²SCAN": {"Al": 0.06, "Fe": 2.6, "Si": 0.34}, "PBEsol": {"Al": 0.08, "Fe": 2.19, "Si": 0.73}, "PBEsol on the mesh": {"Al": 0.08, "Fe": 2.27, "Si": 0.65}}, "isotopes": {"⁵⁷Fe": {"I": "1/2", "γ/2π_MHz/T": 1.379, "natural_abundance_percent": 2.119, "tests_on_radicals": {"with pure d spin": {"all_electron_a_in_HSE06_MHz": -40.0, "VASP's_error_percent": {"HSE06": -3, "r²SCAN": 23, "PBEsol": 2}}}}, "²⁷Al": {"I": "5/2", "γ/2π_MHz/T": 11.103, "Q_barn": 0.1466, "natural_abundance_percent": 100.0, "tests_on_radicals": {"with s-like spin": {"all_electron_a_in_HSE06_MHz": 640, "VASP's_error_percent": {"HSE06": -1, "r²SCAN": -5, "PBEsol": 0}}, "with pure p spin": {"all_electron_a_in_HSE06_MHz": -118, "VASP's_error_percent": {"HSE06": 4, "r²SCAN": 11, "PBEsol": -4}}, "VASP's_error_in_b_in_HSE06_percent": 0}}, "²⁹Si": {"I": "1/2", "γ/2π_MHz/T": -8.465, "natural_abundance_percent": 4.6832, "tests_on_radicals": {"with s-like spin": {"all_electron_a_in_HSE06_MHz": -416, "VASP's_error_percent": {"HSE06": 1, "r²SCAN": -5, "PBEsol": 2}}, "with pure p spin": {"all_electron_a_in_HSE06_MHz": -145, "VASP's_error_percent": {"HSE06": 3, "r²SCAN": -15, "PBEsol": 8}}, "VASP's_error_in_b_in_HSE06_percent": -1}}}, "about_the_shells": "No symmetry was imposed on the runs. The approximate point group has those of the crystal's operations that keep the nearby atoms within 0.07 Å (0.2 Å in a flexible network, if its bonds match), and the main spins and their couplings within 15%, in HSE06 or on a mesh if one was run. Spins and tensors are averaged over it, since the supercell and its k-point often have less symmetry than the defect. Where they split like nuclei by more than that, the group found is too low. A shell is the nuclei of one element that lie about as far from the defect's middle and whose principal values match within about 5% of the largest, by symmetry or by chance. Its values are their mean, and its place, neighbours and axis are those of one of them. Only the defect's own atoms, those with the most spin and the most strongly coupled are given, and none that lies nearly as close to the defect's image in the next cell. The values are for one frozen structure, whose spin can be gathered on fewer atoms than ESR finds. A real centre that hops or tunnels between like distortions shows their average, and one on another of the host's sites may differ.", "approximate_point_group": "Cs", "shells": [{"nucleus": "⁵⁷Fe", "count": 1, "role": "the defect's own and the one with the most spin in HSE06", "place_Å": "0.72 -0.72 0.69", "neighbours": "9 Si at 2.45 to 2.80 Å and 1 Al at 2.46 Å", "spin_on_each_atom": {"HSE06": 2.771, "DD-PBE0": 2.544, "r²SCAN": 2.596, "PBEsol": 2.186, "PBEsol on the mesh": 2.274}, "spin_in_its_sphere_in_HSE06": {"s": 0.016, "p": 0.015, "d": 2.71}, "isotropic_a_MHz": {"HSE06": -14.8, "DD-PBE0": -13.0, "r²SCAN": -10.2, "PBEsol": -11.3, "PBEsol on the mesh": -11.3}, "core's_part_of_a_in_HSE06_MHz": -30.0, "axial_b_MHz": {"HSE06": 2.27, "DD-PBE0": 2.24, "r²SCAN": 1.87, "PBEsol": 1.27, "PBEsol on the mesh": 1.83}, "principal_values_in_HSE06_MHz": [-17.6, -16.5, -10.3], "axis_of_b_in_HSE06": "0.59 -0.59 -0.56"}, {"nucleus": "²⁷Al", "count": 1, "role": "the defect's own", "place_Å": "-0.72 0.72 -0.69", "from_the_nearest_atom_with_the_most_spin_Å": 2.46, "neighbours": "4 Si at 2.38 to 2.49 Å and 1 Fe at 2.46 Å", "spin_on_each_atom": {"HSE06": 0.04, "DD-PBE0": 0.062, "r²SCAN": 0.061, "PBEsol": 0.081, "PBEsol on the mesh": 0.077}, "spin_in_its_sphere_in_HSE06": {"s": -0.001, "p": 0.014, "d": -0.002}, "isotropic_a_MHz": {"HSE06": -3.7, "DD-PBE0": -4.87, "r²SCAN": -0.28, "PBEsol": -4.91, "PBEsol on the mesh": -4.16}, "axial_b_MHz": {"HSE06": -0.66, "DD-PBE0": -1.2, "r²SCAN": -1.36, "PBEsol": -1.66, "PBEsol on the mesh": -1.53}, "principal_values_in_HSE06_MHz": [-5.03, -3.09, -2.99], "axis_of_b_in_HSE06": "0.64 -0.64 0.41", "quadrupole_coupling_eQVzz/h_MHz": {"HSE06": -10.6, "DD-PBE0": -11.1, "r²SCAN": -11.2, "PBEsol": -11.5, "PBEsol on the mesh": -11.3}, "η_in_HSE06": 0.16}, {"nucleus": "²⁹Si", "count": 1, "place_Å": "0.78 -0.78 -1.99", "from_the_nearest_atom_with_the_most_spin_Å": 2.68, "neighbours": "3 Si at 2.35 to 2.36 Å, 1 Al at 2.49 Å and 1 Fe at 2.68 Å", "spin_on_each_atom": {"HSE06": 0.024, "DD-PBE0": 0.046, "r²SCAN": 0.047, "PBEsol": 0.06, "PBEsol on the mesh": 0.055}, "spin_in_its_sphere_in_HSE06": {"s": 0.003, "p": 0.01}, "isotropic_a_MHz": {"HSE06": -10.1, "DD-PBE0": -11.6, "r²SCAN": -13.3, "PBEsol": -11.7, "PBEsol on the mesh": -12.8}, "axial_b_MHz": {"HSE06": -1.71, "DD-PBE0": -2.45, "r²SCAN": -2.52, "PBEsol": -2.98, "PBEsol on the mesh": -2.56}, "principal_values_in_HSE06_MHz": [-13.6, -8.65, -8.21], "axis_of_b_in_HSE06": "0.70 -0.70 -0.08"}, {"nucleus": "²⁹Si", "count": 1, "place_Å": "3.52 -3.52 -2.05", "from_the_nearest_atom_with_the_most_spin_Å": 4.82, "neighbours": "4 Si at 2.32 to 2.35 Å", "spin_on_each_atom": {"HSE06": 0.019, "DD-PBE0": 0.031, "r²SCAN": 0.033, "PBEsol": 0.037, "PBEsol on the mesh": 0.037}, "spin_in_its_sphere_in_HSE06": {"s": 0.003, "p": 0.01}, "isotropic_a_MHz": {"r²SCAN": -10.2, "PBEsol": -6.01, "PBEsol on the mesh": -8.53}, "axial_b_MHz": {"HSE06": -1.19, "DD-PBE0": -1.82, "r²SCAN": -1.89, "PBEsol": -2.15, "PBEsol on the mesh": -2.1}, "principal_values_in_HSE06_MHz": [-10.5, -6.99, -6.98], "axis_of_b_in_HSE06": "0.58 -0.58 -0.58"}, {"nucleus": "²⁹Si", "count": 2, "place_Å": "-2.04 -0.76 0.77", "from_the_nearest_atom_with_the_most_spin_Å": 2.76, "neighbours": "3 Si at 2.34 to 2.35 Å, 1 Al at 2.47 Å and 1 Fe at 2.76 Å", "spin_on_each_atom": {"HSE06": -0.008, "DD-PBE0": 0.005, "r²SCAN": 0.0, "PBEsol": 0.018, "PBEsol on the mesh": 0.017}, "spin_in_its_sphere_in_HSE06": {"s": 0.003, "p": -0.005, "d": 0.002}, "isotropic_a_MHz": {"HSE06": -9.47, "DD-PBE0": -11.3, "r²SCAN": -11.1, "PBEsol": -11.5, "PBEsol on the mesh": -12.7}, "axial_b_MHz": {"HSE06": -0.43, "DD-PBE0": -0.8, "r²SCAN": -0.75, "PBEsol": -1.14, "PBEsol on the mesh": -1.05}, "principal_values_in_HSE06_MHz": [-10.3, -9.26, -8.82], "axis_of_b_in_HSE06": "0.89 0.34 -0.29"}, {"nucleus": "²⁹Si", "count": 2, "place_Å": "0.74 -3.44 0.71", "from_the_nearest_atom_with_the_most_spin_Å": 2.72, "neighbours": "4 Si at 2.36 to 2.42 Å and 1 Fe at 2.72 Å", "spin_on_each_atom": {"HSE06": 0.009, "DD-PBE0": 0.018, "r²SCAN": 0.014, "PBEsol": 0.016, "PBEsol on the mesh": 0.023}, "spin_in_its_sphere_in_HSE06": {"s": 0.002, "p": 0.005}, "isotropic_a_MHz": {"HSE06": -7.16, "DD-PBE0": -7.0, "r²SCAN": -7.57, "PBEsol": -5.45, "PBEsol on the mesh": -7.16}, "axial_b_MHz": {"HSE06": -1.01, "DD-PBE0": -1.3, "r²SCAN": -1.25, "PBEsol": -1.2, "PBEsol on the mesh": -1.33}, "principal_values_in_HSE06_MHz": [-9.18, -6.55, -5.75], "axis_of_b_in_HSE06": "-0.70 -0.07 0.71"}, {"nucleus": "²⁹Si", "count": 1, "place_Å": "2.18 -2.18 -0.71", "from_the_nearest_atom_with_the_most_spin_Å": 2.5, "neighbours": "4 Si at 2.32 to 2.39 Å and 1 Fe at 2.50 Å", "spin_on_each_atom": {"HSE06": 0.004, "DD-PBE0": 0.019, "r²SCAN": 0.016, "PBEsol": 0.044, "PBEsol on the mesh": 0.034}, "spin_in_its_sphere_in_HSE06": {"s": -0.002, "d": 0.003}, "isotropic_a_MHz": {"HSE06": 5.71, "DD-PBE0": 4.99, "r²SCAN": 3.36, "PBEsol": 2.73, "PBEsol on the mesh": 2.54}, "axial_b_MHz": {"HSE06": 0.81, "DD-PBE0": 0.91, "r²SCAN": 1.02, "PBEsol": 0.84, "PBEsol on the mesh": 0.7}, "principal_values_in_HSE06_MHz": [7.33, 5.02, 4.78], "axis_of_b_in_HSE06": "0.60 -0.60 -0.53"}, {"nucleus": "²⁹Si", "count": 1, "place_Å": "0.72 -0.72 3.49", "from_the_nearest_atom_with_the_most_spin_Å": 2.8, "neighbours": "4 Si at 2.35 to 2.39 Å and 1 Fe at 2.80 Å", "spin_on_each_atom": {"HSE06": -0.017, "DD-PBE0": -0.012, "r²SCAN": -0.018, "PBEsol": -0.005, "PBEsol on the mesh": -0.004}, "spin_in_its_sphere_in_HSE06": {"s": 0.001, "p": -0.009, "d": 0.002}, "isotropic_a_MHz": {"HSE06": -5.51, "DD-PBE0": -6.14, "r²SCAN": -5.01, "PBEsol": -5.82, "PBEsol on the mesh": -6.77}, "axial_b_MHz": {"HSE06": 0.64, "DD-PBE0": 0.61, "r²SCAN": 0.74, "PBEsol": 0.61, "PBEsol on the mesh": 0.56}, "principal_values_in_HSE06_MHz": [-6.62, -5.69, -4.24], "axis_of_b_in_HSE06": "0.71 0.71 0.00"}], "agreement_between_methods": {"about": "Each is against HSE06. The overlap is 1 − Σ|s − s′|/Σ(|s| + |s′|) over all atoms, and is 1 where their spins are the same. The counts and the mean are over the shells above that have a principal value of 5 MHz or more in HSE06, and the mean is of the changes' sizes, in the principal value whose axis lies nearest to that of HSE06's largest.", "DD-PBE0": {"overlap_of_the_atoms'_spins": 0.92, "shells_with_the_same_sign_of_a": "8 of 8", "same_strongest_shell": false, "mean_change_in_the_largest_principal_value_percent": 17}, "r²SCAN": {"overlap_of_the_atoms'_spins": 0.94, "shells_with_the_same_sign_of_a": "8 of 8", "same_strongest_shell": false, "mean_change_in_the_largest_principal_value_percent": 25}, "PBEsol": {"overlap_of_the_atoms'_spins": 0.81, "shells_with_the_same_sign_of_a": "8 of 8", "same_strongest_shell": false, "mean_change_in_the_largest_principal_value_percent": 28}}, "host_crystal": {"space_group": "Fd-3m", "primitive_cell_Å": ["0.0000 2.7221 -2.7221", "-2.7221 -2.7221 0.0000", "0.0000 2.7221 2.7221"], "supercell_matrix": [[-3, -6, -3], [-3, 0, 3], [-3, 0, -3]], "nearest_image_Å": 16.3}, "run_times": ["a rough start in PBEsol or PBEsol+U, an HSE06 relaxation, and the couplings in HSE06 and then in the three other methods, and in PBEsol on a mesh, in VASP (217 atoms): 6,867 s on 32 vCPUs (AMD EPYC)."]}